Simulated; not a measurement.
{"formula": "Y12Pd6In", "space_group": "Im-3", "property": "optical response and colour of a metal", "method": {"name": "r²SCAN", "program": "dft", "known_error": "In our tests on 21 metals, its reflectance near 633 nm missed the measured one by 4 percentage points in the median, but by 19 to 28 in copper, TiN and AuAl₂, and in an earlier test by 38 in VN."}, "notes": ["The spectrum is that of independent particles, without local fields or spin–orbit coupling. The free electrons' damping isn't calculated, but taken as 0.1 eV. The transitions between bands are smeared by 0.1 eV, and their lifetimes, which would smooth peaks and dips, are left out.", "A reflectance is a flat surface's at normal incidence, and the colour is that of its mirror reflection in daylight. They and ε are means over polarisations. The film is free-standing and has that mean ε, and the sunlight is AM1.5G. The sphere is far smaller than the wavelength, and a value for a range is a mean over photon energy. The dip is the lowest clear local minimum from 390 to 750 nm, and its place is only rough.", "The lowest plasmon is taken as the first energy at which ε₁ rises through zero with an ε₂ under 2, or under 5 if that zero is sharp. The strongest peak of energy loss can lie far higher. Over 8 eV ε₁ often grazes zero, so the plasmon can be many eV wide, and another zero could have counted. Its energy hasn't been tested against measurement."], "structure": {"cell": {"a": 9.973}, "sites": [["Y", "24g", 0, 0.1828, 0.2986], ["Pd", "12e", 0.1365, 0, 0.5], ["In", "2a", 0, 0, 0]], "relaxed_in": "r²SCAN", "starting_structure": "a calculated one from the Alexandria database"}, "values": {"unscreened_plasma_energy_of_free_electrons_eV": 1.32, "lowest_plasmon_eV": 11.91, "interband_onset_eV": null, "reflectance_percent": {"450 nm": 55, "550 nm": 54, "633 nm": 56, "650 nm": 56}, "permittivity_at_633_nm": {"ε1": -3.3, "ε2": 19}, "dip_in_reflectance": {"wavelength_nm": 520, "reflectance_percent": 51}, "interband_ε2": {"0.5 eV": 55, "0.75 eV": 40, "1 eV": 42, "1.25 eV": 36, "1.5 eV": 25, "2 eV": 18, "3 eV": 8.5, "5 eV": 6.6}, "plasmonic_quality_−ε1/ε2_at_633_nm": 0.17, "colour_CIELAB": {"L*": 78, "a*": 2, "b*": 1, "C*": 3}, "sunlight_absorbed_by_an_opaque_piece_percent": 43, "daylight_through_a_10_nm_film_percent": 29, "absorption_of_a_small_sphere_in_water_um2_per_um3": {"400 to 700 nm": 22, "700 to 1350 nm": 5.0}, "mean_interband_ε2_from_800_to_2500_nm": 39}, "ground_state": {"method": "r²SCAN", "program": "dft", "energy_above_hull_meV_per_atom": 16, "magnetic_order": "none"}, "notes_on_the_results": {"notes": ["The mean ε₁ first rises through zero at 3.67 eV, but with an ε₂ of 6.1 that is too damped to count as a plasmon. The lowest zero that is sharp, or has little loss, is the plasmon at 11.91 eV.", "Up to 8 eV, the mean ε₂ of the transitions between bands has a local peak of 9.9 at 4.6 eV. It is already over 1 at 0.3 eV, the lowest energy that is looked at, so no onset is given. A clear window, in which it stays under 1 just above the plasmon, is looked for only where the plasmon lies under 5 eV.", "Between 0.5 and 5 eV, a small sphere of it in water absorbs with its most prominent peak at 3.56 eV, where its cross-section for each volume is 53 μm² per μm³ and ε is −1.2 + 6.4i. By 5 eV that cross-section has risen further, to 76. The sphere's plasmon needs ε₁ near −3.5 and a small ε₂."]}, "run_times": {"this_property": ["r²SCAN single point with independent-particle optics (19 atoms, 5×5×5 k-mesh, 353 bands, k·p interpolation between the k-points): 3.0 min on 4 vCPUs (Intel Xeon)."]}}